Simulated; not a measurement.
{"formula": "Ag2Al2Se3S", "space_group": "C2", "property": "lattice thermal conductivity", "of": {"temperature_K": 600}, "method": {"name": "the phonons' Boltzmann equation with three-phonon, four-phonon and isotope scattering, and wave-like tunnelling between branches, on forces from r²SCAN", "program": "The DFT code, phono3py 4.13 and FourPhonon 1.3, with our own scripts for the force constants", "known_error": "In our tests near 300 K, some in PBEsol, crystals that were too anharmonic for this method or had imaginary modes came out at 0.3 to 4 times the measured value."}, "notes": ["Se and S are ordered here on sites with like surroundings, over which a real sample may mix them at random. The conductivity is the ordered model's. Scattering by disorder is left out, so the disordered alloy's may be several times lower, above all where it mixes unlike masses.", "An element's sites are numbered in the order in which the structure lists them.", "Wavevectors q are in the reciprocal axes of the conventional cell.", "The remaining notes are on the crystal's structure and ground state.", "r²SCAN puts Cu's and Ag's filled d levels too high, so such a compound's gap is typically 0.6 to 1.1 eV too narrow, and can close."], "caution": "Some of these results are doubtful; see the notes after them.", "values": {"conductivity_W_per_m_K": null}, "structure": {"cell": {"a": 12.223, "b": 5.982, "c": 5.883, "beta": 118.28}, "sites": [["Ag", "4c", 0.1158, 0, 0.8415], ["Al", "4c", 0.1233, 0.489, 0.3775], ["Se", "2a", 0, 0.7069, 0], ["Se", "4c", 0.2539, 0.7348, 0.7204], ["S", "2b", 0, 0.296, 0.5]], "relaxed_in": "r²SCAN", "starting_structure": "a calculated one from the Open Quantum Materials Database"}, "ground_state": {"method": "r²SCAN", "program": "dft", "energy_above_hull_meV_per_atom": 3, "magnetic_order": "none"}, "notes_on_the_results": {"notes": ["The conductivity isn't settled, since at 600 K the calculated widths of its phonons are on average 11.2% of their frequencies, and we trust this perturbation theory only up to 8%. Without four-phonon scattering, whose calculated rates are unsure once they are so high, the mean width would be 7.0%. The fitted force constants give no imaginary phonon.", "The solution itself came to 0.40 W/(m K), as a mean over directions. That and the figures below may be far off, and count as no values. In our tests, crystals that were too anharmonic mostly came out at 0.4 to 0.9 times their measured conductivities, but CuI at 4 times. The force constants were fitted to the forces in 178 randomly displaced supercells, with Born charges found by perturbation theory with r²SCAN.", "By direction, the solution came to 0.44 W/(m K) along a, 0.41 along b and 0.39 along c, and its principal values are 0.37, 0.41 and 0.44. The lowest lies 9° from the normal to a and b.", "The heat capacity is 1.71 MJ/(m³ K). In displacements as large as classical thermal motion's, the cubic forces are 30% of the harmonic ones. The strongest bonds set that figure, which says little of a loosely held atom. Over all the modes, most of which carry little heat, the phonons' widths are on average 11.2% of their frequencies, and would be 7.0% without four-phonon scattering. Four-phonon collisions make 44% of the scattering of those that carry the heat.", "Half of the heat is carried by phonons below 39 cm⁻¹, and nine tenths below 353, in a spectrum that reaches 455 and whose widest gap runs from 255 to 335. Half is carried by free paths of over 1.3 nm, in modes that hold 2.4% of the heat capacity. Half is carried by phonons that are faster than 1.4 km/s, and half by those that live longer than 1.2 ps. These medians follow whichever modes still carry the heat, so more scattering can raise them.", "By frequency, in steps of 50 cm⁻¹ from zero, the shares of the heat are 61, 13, 9, 1, 3, 0, 2 and 6%, with 5% above 400. By branch, counted from the lowest at each wavevector, the first 6 carry 19, 23, 9, 6, 7 and 5%, and the other 18 together 31%.", "These are the 8 modes with the largest shares of the heat on this mesh of 1,430 wavevectors, each with its number of equivalent wavevectors, its frequency, speed and lifetime, and their joint share: branch 1 at q = (0, 1/11, 0), ×2, 10 cm⁻¹, 2.0 km/s, 22 ps, 2.4%; branch 2 at q = (1/5, 0, −1/13), ×2, 15 cm⁻¹, 2.3 km/s, 14 ps, 2.1%; branch 1 at q = (1/5, 0, −1/13), ×2, 9 cm⁻¹, 1.7 km/s, 22 ps, 1.9%; branch 2 at q = (0, 0, 1/13), ×2, 11 cm⁻¹, 2.2 km/s, 14 ps, 1.7%; branch 2 at q = (0, 1/11, 1/13), ×4, 14 cm⁻¹, 2.1 km/s, 7.6 ps, 1.6%; branch 1 at q = (1/5, 1/11, −1/13), ×4, 13 cm⁻¹, 1.8 km/s, 10 ps, 1.6%; branch 2 at q = (0, 1/11, 0), ×2, 12 cm⁻¹, 2.2 km/s, 11 ps, 1.4%; branch 2 at q = (1/5, 0, 0), ×2, 14 cm⁻¹, 2.0 km/s, 12 ps, 1.4%. The modes nearest Γ also stand for the longer waves that the mesh misses, so their shares, and those of the lowest frequencies, depend on the mesh. The four-phonon rates are sampled at random, so the lifetime and share of a mode that is scattered mostly that way can be far off.", "It would be 50% higher without four-phonon scattering, the same with one isotope of each element, and the same by relaxation times, which treat every collision as resisting the flow. Tunnelling between modes gives 50% of it, or 0.20 W/(m K), which is left out of the shares of the heat above. Our own correction for the longest sound waves, which phono3py's mesh samples poorly, gives 5% of the conductivity. In grains of 100 nm, whose walls scatter every phonon, it is 0.39 W/(m K), or 98% as much. Of the heat in those grains, tunnelling aside, half is carried below 42 cm⁻¹ and nine tenths below 356, and the lowest three branches carry 48%. With the bulk crystal's tunnelling, the conductivity within such a grain is 0.42 W/(m K) along a, 0.40 along b and 0.38 along c. Tunnelling isn't calculated again for the mean values without four-phonon scattering, with one isotope of each element and in grains, but is held at 0.20 W/(m K).", "By the fitted force constants, the lowest optical mode at Γ is 26 cm⁻¹, with 73% of its kinetic energy on Ag and 22% on Se (16% on Se2); and the lowest mode of the waves that double the cell, at q = (1, 0, 1/2), is 28 cm⁻¹, with 63% of its kinetic energy on Ag and 32% on Se (21% on Se2 and 12% on Se1). Under 40 cm⁻¹ the fit can be off by tens of cm⁻¹, and can hide a weak instability.", "At 600 K its phonons are strongly damped. Heat then also shifts their frequencies, which is left out, and can change the value by a third or more.", "A separate calculation of its harmonic spectrum, by frozen waves, found no imaginary mode at its own wavevectors."]}, "run_times": {"this_property": ["Drawing of randomly displaced supercells: 1 s on 4 vCPUs (Intel Xeon).", "r²SCAN single point, 113 runs: from 10 s (24 atoms, 9 k-points) to 84 s (32 atoms, 2×2×2 k-mesh) on 4 vCPUs, summing to 52 min.", "r²SCAN single point, 69 runs: from 6 s (40 atoms, 9 k-points) to 41 s (40 atoms, 3×3×3 k-mesh) on 16 vCPUs, summing to 13 min.", "r²SCAN DFPT permittivity and Born charges with their ground state (8 atoms, 75 k-points, further k-points of its own for the field's response): 77 s on 4 vCPUs (Intel Xeon 6975P-C).", "phono3py and FourPhonon, phonon Boltzmann transport with three-phonon scattering and randomly sampled four-phonon processes, after a fit of force constants to given forces (8 atoms, 1,430 three-phonon q-points): 4.6 min on 16 vCPUs (AMD EPYC).", "Together these used 8.3 vCPU-hours."]}}